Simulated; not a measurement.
{"formula": "ZrMn3B2", "space_group": "P6/mmm", "property": "electric field gradients and quadrupole couplings", "method": {"name": "r²SCAN", "program": "dft", "known_error": "In our tests on 74 crystals, none a known magnet or with a U, 83 quadrupole couplings lay typically 10% from the measured ones, but small ones can be far off, and in four salts with nearly degenerate d orbitals Fe's Mössbauer splittings were mostly 1.6 to 3 times too large."}, "notes": ["The gradients are for atoms at rest. Vzz is the tensor's principal value of largest size. A coupling is the size of eQVzz/h, for the isotope's tabulated quadrupole moment Q (Stone, IAEA, INDC(NDS)-0833, 2021).", "The gradients are those of the magnetic state, whose order, uneven filling of the orbitals or slight distortion can give a site a gradient or an asymmetry that the structure's symmetry forbids. Where it makes a site's atoms differ, the largest is given. An NQR line leaves out the hyperfine field of that order, which would split it.", "The remaining notes are on the crystal's structure and ground state.", "r²SCAN can give a metal moments that are too large, or that the real one lacks, and can choose the wrong order."], "caution": "Some of these results are doubtful; see the notes after them.", "structure": {"cell": {"a": 5.027, "c": 3.117}, "sites": [["Zr", "1a", 0, 0, 0], ["Mn", "3g", 0.5, 0, 0.5], ["B", "2c", "1/3", "2/3", 0]], "relaxed_in": "r²SCAN", "starting_structure": "a calculated one from the Alexandria database"}, "values": {"sites": {"Zr": {"Vzz_1e21_V_per_m2": -1.33, "asymmetry": 0.0, "isotope": "91Zr", "quadrupole_coupling_size_MHz": 5.68, "highest_NQR_line_MHz": 1.7}, "Mn": {"Vzz_1e21_V_per_m2": -7.38, "asymmetry": 0.42, "isotope": "55Mn", "quadrupole_coupling_size_MHz": 58.9, "highest_NQR_line_MHz": 17.1}, "B": {"Vzz_1e21_V_per_m2": -0.75, "asymmetry": 0.0, "Vzz_axis": "along c", "isotope": "11B", "quadrupole_coupling_size_MHz": 0.734, "highest_NQR_line_MHz": 0.367}}}, "ground_state": {"method": "r²SCAN", "program": "dft", "energy_above_hull_meV_per_atom": 152, "magnetic_order": "ferromagnetic"}, "notes_on_the_results": {"notes": ["By Löwdin's projections, B's p orbital along the axis of Vzz holds 0.99 electrons, and the two across it 0.93 each on average. These counts move charge from anions to cations, so they compare only between sites with like neighbours, and to about 0.03 electron. In our tests an imbalance of under 0.2 electron followed the gradient poorly.", "At Zr and Mn, a coarser mesh of k-points may change the gradient by up to a quarter, or by 0.04 × 10²¹ V/m² where it is small.", "The remaining notes are on the crystal's structure and ground state.", "Another structure of this formula, one built by analogy in space group R-3m, lies 6 meV per atom below the crystal."]}, "run_times": {"this_property": ["r²SCAN single point with electric field gradients (6 atoms, 6,656 k-points, spin-polarised): 21 s on 16 vCPUs (AMD EPYC).", "r²SCAN single point with electric field gradients (6 atoms, 3,380 k-points, spin-polarised): 53 s on 4 vCPUs (Intel Xeon).", "r²SCAN single point (6 atoms, 1,600 k-points, spin-polarised): 68 s on 4 vCPUs (Intel Xeon).", "Together these used 14 vCPU-minutes."]}}